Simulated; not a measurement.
{"material": "amorphous Hf₀.₇Ta₀.₃O₁.₈₄N₀.₂ on GaN", "family": "amorphous insulators on GaN and silicon carbide", "design": {"channel": "GaN", "host": "Hf", "guest": "Ta", "share": 0.3, "nitrogen": 0.1}, "what": "one periodic stack of amorphous Hf₀.₇Ta₀.₃O₁.₈₄N₀.₂ and GaN(0001), with two interfaces", "formula": "Ga120Hf24Ta10H18N128O70", "method": "Quenched from the melt with the learned potential PET-MAD, and partly relaxed in r²SCAN with the channel's inner planes held. The barriers use this stack's line-up, HSE06 edges for the channel, and dielectric-dependent PBE0 edges for the vibrating glass. The channel is two mirrored halves, whose backs are capped with hydrogen and face each other across a gap.", "check_against_measurements": {"summary": "Barriers for holes were compared with 18 photoemission values from three groups, mostly of simple oxides on GaN. A change of insulator within one group's values was 0.63 eV off, against 1.03 eV for predicting no change, but among the metal oxides alone it was hardly better than predicting no change. Barriers for electrons failed the same check (1.6 eV off, no better than no change), and oxynitrides, the interface's own dipole and the other properties are unchecked.", "properties": {"barrier for holes": {"bar": "missed, with an error in a change of 0.63 eV, where 0.5 was allowed and predicting no change gives 1.03", "least_change_taken_as_resolved": "0.65 eV"}}, "failed": {"barrier for electrons": "an error in a change of 1.63 eV, against a bar of 0.50 and 1.60 for predicting no change"}}, "known_limit": "Against 12 measured cases on GaN and SiC, ten of this method's conduction edges were within about 0.8 eV, as often high as low. MgO's was about 3 eV too low, and that of an oxide of Al and Ti 1.5 eV too high. So a change in the barrier for electrons between insulators was no better than predicting none.", "caveats": ["By our own rule, a cell is partly crystallised if its cations' strongest Bragg peak is over half a perfect crystal's. Glassy ones have 0.15 to 0.4 of it, and some lie between.", "The hybrid's gaps of these glasses can miss those of real films by about 2 eV either way. Silica's is 9.9 eV against a measured 8.9 (Afanas'ev and Stesmans, 2000), and MgO's barriers on GaN are 2.3 eV for holes and 0.1 for electrons, against a measured 1.2 and 2.8 (Supardan and colleagues, 2019)."], "against_photoemission": "This very pair wasn't compared. In the check's HfO₂ on GaN, the barrier for holes is 0.31 eV above the median of 2 series of measurements (whose values span 1.3 eV). Nitrogen moves the valence edge, and this design may miss by another amount.", "quench_ps": 13.8, "partly_crystallised": false, "strongest_bragg_peak_of_the_cations": 0.424, "barriers_ev": {"electrons": 1.257, "holes": 0.801}, "r2scan_gap_at_one_k_point_ev": 2.405, "largest_force_left_ev_angstrom": 0.063, "structure_from_learned_potential": {"lattice_angstrom": [[9.567, 5.524, 0.0], [-9.567, 5.524, 0.0], [0.0, 0.0, 45.834]], "sites_fractional": [["Ga", 0.0065, 0.5023, 0.6115], ["Ga", 0.1657, 0.8302, 0.6093], ["Ga", 0.9995, 0.9982, 0.6105], ["Ga", 0.1667, 0.3348, 0.6138], ["Ga", 0.3386, 0.6716, 0.6143], ["Ga", 0.3332, 0.1674, 0.6113], ["Ga", 0.4997, 0.5, 0.6128], ["Ga", 0.6692, 0.8365, 0.6115], ["Ga", 0.5067, 0.0016, 0.6105], ["Ga", 0.6652, 0.3327, 0.6124], ["Ga", 0.8351, 0.6685, 0.6135], ["Ga", 0.8398, 0.1722, 0.6122], ["N", 0.172, 0.6664, 0.5973], ["N", 0.3377, 0.0023, 0.598], ["N", 0.1673, 0.1687, 0.5985], ["N", 0.3333, 0.5008, 0.5998], ["N", 0.5034, 0.8354, 0.5974], ["N", 0.5004, 0.3337, 0.598], ["N", 0.6665, 0.6664, 0.5988], ["N", 0.8352, 0.0039, 0.5978], ["N", 0.6712, 0.1702, 0.5981], ["N", 0.835, 0.5002, 0.6], ["N", 0.9993, 0.8319, 0.5972], ["N", 0.0043, 0.3353, 0.5976], ["Ga", 0.168, 0.6661, 0.5553], ["Ga", 0.3343, 0.0007, 0.5553], ["Ga", 0.1668, 0.1676, 0.5557], ["Ga", 0.333, 0.5002, 0.5565], ["Ga", 0.5, 0.833, 0.5553], ["Ga", 0.5002, 0.3336, 0.5555], ["Ga", 0.6665, 0.6664, 0.556], ["Ga", 0.8332, 0.0007, 0.5554], ["Ga", 0.6676, 0.1673, 0.5555], ["Ga", 0.8337, 0.5002, 0.5563], ["Ga", 0.9993, 0.8328, 0.555], ["Ga", 0.0009, 0.3333, 0.5555], ["N", 0.0, 0.5, 0.5415], ["N", 0.1667, 0.8333, 0.5415], ["N", 0.0, 0.0, 0.5415], ["N", 0.1667, 0.3333, 0.5415], ["N", 0.3333, 0.6667, 0.5415], ["N", 0.3333, 0.1667, 0.5415], ["N", 0.5, 0.5, 0.5415], ["N", 0.6667, 0.8333, 0.5415], ["N", 0.5, 0.0, 0.5415], ["N", 0.6667, 0.3333, 0.5415], ["N", 0.8333, 0.6667, 0.5415], ["N", 0.8333, 0.1667, 0.5415], ["Ga", 0.0, 0.5, 0.4988], ["Ga", 0.1667, 0.8333, 0.4988], ["Ga", 0.0, 0.0, 0.4988], ["Ga", 0.1667, 0.3333, 0.4988], ["Ga", 0.3333, 0.6667, 0.4988], ["Ga", 0.3333, 0.1667, 0.4988], ["Ga", 0.5, 0.5, 0.4988], ["Ga", 0.6667, 0.8333, 0.4988], ["Ga", 0.5, 0.0, 0.4988], ["Ga", 0.6667, 0.3333, 0.4988], ["Ga", 0.8333, 0.6667, 0.4988], ["Ga", 0.8333, 0.1667, 0.4988], ["N", 0.1667, 0.6667, 0.4849], ["N", 0.3333, 1.0, 0.4849], ["N", 0.1667, 0.1667, 0.4849], ["N", 0.3333, 0.5, 0.4849], ["N", 0.5, 0.8333, 0.4849], ["N", 0.5, 0.3333, 0.4849], ["N", 0.6667, 0.6667, 0.4849], ["N", 0.8333, 1.0, 0.4849], ["N", 0.6667, 0.1667, 0.4849], ["N", 0.8333, 0.5, 0.4849], ["N", 0.0, 0.8333, 0.4849], ["N", 1.0, 0.3333, 0.4849], ["Ga", 0.1667, 0.6667, 0.4422], ["Ga", 0.3333, 1.0, 0.4422], ["Ga", 0.1667, 0.1667, 0.4422], ["Ga", 0.3333, 0.5, 0.4422], ["Ga", 0.5, 0.8333, 0.4422], ["Ga", 0.5, 0.3333, 0.4422], ["Ga", 0.6667, 0.6667, 0.4422], ["Ga", 0.8333, 1.0, 0.4422], ["Ga", 0.6667, 0.1667, 0.4422], ["Ga", 0.8333, 0.5, 0.4422], ["Ga", 0.0, 0.8333, 0.4422], ["Ga", 1.0, 0.3333, 0.4422], ["N", 0.0, 0.5, 0.4282], ["N", 0.1667, 0.8333, 0.4282], ["N", 0.0, 0.0, 0.4282], ["N", 0.1667, 0.3333, 0.4282], ["N", 0.3333, 0.6667, 0.4282], ["N", 0.3333, 0.1667, 0.4282], ["N", 0.5, 0.5, 0.4282], ["N", 0.6667, 0.8333, 0.4282], ["N", 0.5, 0.0, 0.4282], ["N", 0.6667, 0.3333, 0.4282], ["N", 0.8333, 0.6667, 0.4282], ["N", 0.8333, 0.1667, 0.4282], ["Ga", 0.0, 0.5, 0.3855], ["Ga", 0.1667, 0.8333, 0.3855], ["Ga", 0.0, 0.0, 0.3855], ["Ga", 0.1667, 0.3333, 0.3855], ["Ga", 0.3333, 0.6667, 0.3855], ["Ga", 0.3333, 0.1667, 0.3855], ["Ga", 0.5, 0.5, 0.3855], ["Ga", 0.6667, 0.8333, 0.3855], ["Ga", 0.5, 0.0, 0.3855], ["Ga", 0.6667, 0.3333, 0.3855], ["Ga", 0.8333, 0.6667, 0.3855], ["Ga", 0.8333, 0.1667, 0.3855], ["N", 0.1667, 0.6667, 0.3715], ["N", 0.3333, 1.0, 0.3715], ["N", 0.1667, 0.1667, 0.3715], ["N", 0.3333, 0.5, 0.3715], ["N", 0.5, 0.8333, 0.3715], ["N", 0.5, 0.3333, 0.3715], ["N", 0.6667, 0.6667, 0.3715], ["N", 0.8333, 1.0, 0.3715], ["N", 0.6667, 0.1667, 0.3715], ["N", 0.8333, 0.5, 0.3715], ["N", 0.0, 0.8333, 0.3715], ["N", 1.0, 0.3333, 0.3715], ["H", 0.3333, 1.0, 0.3493], ["H", 0.1667, 0.1667, 0.3493], ["H", 0.3333, 0.5, 0.3493], ["H", 0.5, 0.8333, 0.3493], ["H", 0.6667, 0.6667, 0.3493], ["H", 0.6667, 0.1667, 0.3493], ["H", 0.8333, 0.5, 0.3493], ["H", 0.0, 0.8333, 0.3493], ["H", 1.0, 0.3333, 0.3493], ["Ga", 0.9923, 0.4992, 0.9993], ["Ga", 0.1582, 0.8286, 0.0008], ["Ga", 0.0053, 0.0051, 0.9971], ["Ga", 0.1679, 0.337, 0.9991], ["Ga", 0.3278, 0.6646, 0.9994], ["Ga", 0.3352, 0.1645, 0.0027], ["Ga", 0.497, 0.4993, 0.0013], ["Ga", 0.6607, 0.8316, 0.9986], ["Ga", 0.5013, 0.9996, 0.0037], ["Ga", 0.6652, 0.3332, 0.0016], ["Ga", 0.8301, 0.6686, 0.0011], ["Ga", 0.8282, 0.1657, 0.9978], ["N", 0.1596, 0.6633, 0.0138], ["N", 0.3289, 0.9938, 0.0148], ["N", 0.1689, 0.1712, 0.0139], ["N", 0.3299, 0.4995, 0.0148], ["N", 0.4961, 0.8295, 0.0146], ["N", 0.4998, 0.3336, 0.0147], ["N", 0.664, 0.669, 0.014], ["N", 0.8325, 0.9996, 0.011], ["N", 0.6675, 0.1675, 0.0153], ["N", 0.831, 0.5016, 0.0147], ["N", 0.9984, 0.8382, 0.014], ["N", 0.9966, 0.3322, 0.0118], ["Ga", 0.1659, 0.666, 0.0564], ["Ga", 0.3323, 0.9987, 0.0573], ["Ga", 0.1663, 0.1674, 0.0564], ["Ga", 0.3325, 0.4997, 0.0567], ["Ga", 0.4996, 0.8317, 0.0569], ["Ga", 0.5004, 0.3338, 0.0571], ["Ga", 0.6665, 0.6675, 0.0566], ["Ga", 0.8335, 0.9999, 0.0552], ["Ga", 0.6679, 0.1673, 0.0573], ["Ga", 0.8338, 0.5006, 0.0569], ["Ga", 0.0001, 0.8348, 0.0565], ["Ga", 0.9996, 0.3331, 0.0557], ["N", 0.0, 0.5, 0.0706], ["N", 0.1667, 0.8333, 0.0706], ["N", 0.0, 0.0, 0.0706], ["N", 0.1667, 0.3333, 0.0706], ["N", 0.3333, 0.6667, 0.0706], ["N", 0.3333, 0.1667, 0.0706], ["N", 0.5, 0.5, 0.0706], ["N", 0.6667, 0.8333, 0.0706], ["N", 0.5, 0.0, 0.0706], ["N", 0.6667, 0.3333, 0.0706], ["N", 0.8333, 0.6667, 0.0706], ["N", 0.8333, 0.1667, 0.0706], ["Ga", 0.0, 0.5, 0.1133], ["Ga", 0.1667, 0.8333, 0.1133], ["Ga", 0.0, 0.0, 0.1133], ["Ga", 0.1667, 0.3333, 0.1133], ["Ga", 0.3333, 0.6667, 0.1133], ["Ga", 0.3333, 0.1667, 0.1133], ["Ga", 0.5, 0.5, 0.1133], ["Ga", 0.6667, 0.8333, 0.1133], ["Ga", 0.5, 0.0, 0.1133], ["Ga", 0.6667, 0.3333, 0.1133], ["Ga", 0.8333, 0.6667, 0.1133], ["Ga", 0.8333, 0.1667, 0.1133], ["N", 0.1667, 0.6667, 0.1273], ["N", 0.3333, 1.0, 0.1273], ["N", 0.1667, 0.1667, 0.1273], ["N", 0.3333, 0.5, 0.1273], ["N", 0.5, 0.8333, 0.1273], ["N", 0.5, 0.3333, 0.1273], ["N", 0.6667, 0.6667, 0.1273], ["N", 0.8333, 1.0, 0.1273], ["N", 0.6667, 0.1667, 0.1273], ["N", 0.8333, 0.5, 0.1273], ["N", 0.0, 0.8333, 0.1273], ["N", 1.0, 0.3333, 0.1273], ["Ga", 0.1667, 0.6667, 0.17], ["Ga", 0.3333, 1.0, 0.17], ["Ga", 0.1667, 0.1667, 0.17], ["Ga", 0.3333, 0.5, 0.17], ["Ga", 0.5, 0.8333, 0.17], ["Ga", 0.5, 0.3333, 0.17], ["Ga", 0.6667, 0.6667, 0.17], ["Ga", 0.8333, 1.0, 0.17], ["Ga", 0.6667, 0.1667, 0.17], ["Ga", 0.8333, 0.5, 0.17], ["Ga", 0.0, 0.8333, 0.17], ["Ga", 1.0, 0.3333, 0.17], ["N", 0.0, 0.5, 0.184], ["N", 0.1667, 0.8333, 0.184], ["N", 0.0, 0.0, 0.184], ["N", 0.1667, 0.3333, 0.184], ["N", 0.3333, 0.6667, 0.184], ["N", 0.3333, 0.1667, 0.184], ["N", 0.5, 0.5, 0.184], ["N", 0.6667, 0.8333, 0.184], ["N", 0.5, 0.0, 0.184], ["N", 0.6667, 0.3333, 0.184], ["N", 0.8333, 0.6667, 0.184], ["N", 0.8333, 0.1667, 0.184], ["Ga", 0.0, 0.5, 0.2267], ["Ga", 0.1667, 0.8333, 0.2267], ["Ga", 0.0, 0.0, 0.2267], ["Ga", 0.1667, 0.3333, 0.2267], ["Ga", 0.3333, 0.6667, 0.2267], ["Ga", 0.3333, 0.1667, 0.2267], ["Ga", 0.5, 0.5, 0.2267], ["Ga", 0.6667, 0.8333, 0.2267], ["Ga", 0.5, 0.0, 0.2267], ["Ga", 0.6667, 0.3333, 0.2267], ["Ga", 0.8333, 0.6667, 0.2267], ["Ga", 0.8333, 0.1667, 0.2267], ["N", 0.1667, 0.6667, 0.2406], ["N", 0.3333, 1.0, 0.2406], ["N", 0.1667, 0.1667, 0.2406], ["N", 0.3333, 0.5, 0.2406], ["N", 0.5, 0.8333, 0.2406], ["N", 0.5, 0.3333, 0.2406], ["N", 0.6667, 0.6667, 0.2406], ["N", 0.8333, 1.0, 0.2406], ["N", 0.6667, 0.1667, 0.2406], ["N", 0.8333, 0.5, 0.2406], ["N", 0.0, 0.8333, 0.2406], ["N", 1.0, 0.3333, 0.2406], ["H", 0.3333, 1.0, 0.2629], ["H", 0.1667, 0.1667, 0.2629], ["H", 0.3333, 0.5, 0.2629], ["H", 0.5, 0.8333, 0.2629], ["H", 0.6667, 0.6667, 0.2629], ["H", 0.6667, 0.1667, 0.2629], ["H", 0.8333, 0.5, 0.2629], ["H", 0.0, 0.8333, 0.2629], ["H", 1.0, 0.3333, 0.2629], ["O", 0.6869, 0.8573, 0.6518], ["Hf", 0.3372, 0.9698, 0.942], ["O", 0.2898, 0.13, 0.8517], ["O", 0.958, 0.975, 0.7036], ["O", 0.1297, 0.338, 0.859], ["Ta", 0.5938, 0.8743, 0.77], ["O", 0.1888, 0.989, 0.6972], ["O", 0.3458, 0.1449, 0.9624], ["O", 0.3888, 0.7015, 0.6525], ["Ta", 0.1182, 0.9836, 0.881], ["O", 0.9679, 0.0002, 0.8617], ["O", 0.8497, 0.7255, 0.7192], ["Ta", 0.2397, 0.7153, 0.7354], ["O", 0.0436, 0.2376, 0.704], ["Hf", 0.3036, 0.2721, 0.7447], ["N", 0.3033, 0.0669, 0.9071], ["N", 0.9762, 0.84, 0.9044], ["Hf", 0.5303, 0.6228, 0.8184], ["Hf", 0.9679, 0.6873, 0.9318], ["O", 0.424, 0.4751, 0.7459], ["O", 0.6171, 0.706, 0.7774], ["O", 0.3253, 0.272, 0.7019], ["Hf", 0.7929, 0.8214, 0.882], ["O", 0.6174, 0.7267, 0.7003], ["Hf", 0.3249, 0.972, 0.6696], ["O", 0.2557, 0.6644, 0.8453], ["O", 0.0458, 0.5025, 0.6507], ["Hf", 0.2772, 0.7593, 0.882], ["O", 0.7604, 0.9298, 0.7489], ["O", 0.6556, 0.2625, 0.8089], ["O", 0.4307, 0.8831, 0.9134], ["O", 0.4035, 0.3688, 0.9089], ["Hf", 0.0633, 0.8884, 0.7299], ["O", 0.7583, 0.6415, 0.8628], ["Hf", 0.6987, 0.1829, 0.6783], ["N", 0.4496, 0.2225, 0.7599], ["O", 0.5643, 0.0335, 0.7557], ["Ta", 0.3016, 0.4091, 0.8804], ["O", 0.9564, 0.323, 0.91], ["O", 0.5709, 0.4676, 0.8072], ["N", 0.3081, 0.5587, 0.902], ["Hf", 0.1862, 0.5467, 0.811], ["O", 0.5721, 0.3065, 0.8715], ["Hf", 0.6331, 0.9723, 0.8376], ["O", 0.3355, 0.5032, 0.8075], ["Ta", 0.6172, 0.3648, 0.7825], ["O", 0.1936, 0.6314, 0.7721], ["Ta", 0.0501, 0.402, 0.6821], ["O", 0.7846, 0.365, 0.7609], ["Hf", 0.5261, 0.8291, 0.6807], ["O", 0.7982, 0.1613, 0.9569], ["O", 0.776, 0.9918, 0.9009], ["N", 0.6395, 0.4624, 0.7067], ["Ta", 0.4312, 0.0586, 0.7385], ["O", 0.988, 0.4114, 0.8144], ["O", 0.1358, 0.1817, 0.8989], ["Hf", 0.648, 0.9999, 0.9323], ["O", 0.5086, 0.0088, 0.9634], ["O", 0.9899, 0.9924, 0.6507], ["Hf", 0.6184, 0.6195, 0.7365], ["O", 0.4956, 0.15, 0.6998], ["O", 0.1545, 0.8244, 0.9587], ["O", 0.8491, 0.6828, 0.962], ["O", 0.8103, 0.1481, 0.8485], ["O", 0.1752, 0.3421, 0.9568], ["Hf", 0.6277, 0.4964, 0.8884], ["Hf", 0.9532, 0.1842, 0.8786], ["O", 0.3176, 0.1518, 0.6526], ["O", 0.6731, 0.0197, 0.6987], ["O", 0.1459, 0.3151, 0.6551], ["O", 0.6545, 0.1727, 0.9121], ["O", 0.173, 0.5455, 0.7071], ["O", 0.6241, 0.8298, 0.9571], ["O", 0.9536, 0.2434, 0.7643], ["Hf", 0.1522, 0.5048, 0.9346], ["O", 0.8336, 0.6849, 0.6531], ["Hf", 0.8332, 0.5147, 0.7268], ["O", 0.122, 0.6546, 0.9103], ["Hf", 0.1281, 0.1364, 0.6783], ["N", 0.1116, 0.0844, 0.7509], ["O", 0.5191, 0.0083, 0.6523], ["Hf", 0.4773, 0.6385, 0.938], ["N", 0.3098, 0.6403, 0.9592], ["O", 0.6539, 0.8092, 0.8489], ["O", 0.7151, 0.0394, 0.7976], ["O", 0.4955, 0.465, 0.6526], ["Hf", 0.9432, 0.1006, 0.7383], ["Hf", 0.8134, 0.8135, 0.6776], ["O", 0.797, 0.493, 0.9126], ["O", 0.8494, 0.2119, 0.6519], ["Hf", 0.2203, 0.1983, 0.9391], ["Ta", 0.7941, 0.3289, 0.9318], ["O", 0.1842, 0.863, 0.867], ["O", 0.6349, 0.6726, 0.908], ["N", 0.254, 0.899, 0.7478], ["O", 0.4684, 0.5038, 0.8586], ["O", 0.8669, 0.3677, 0.6996], ["O", 0.9762, 0.4923, 0.9569], ["O", 0.4782, 0.9913, 0.8572], ["O", 0.441, 0.7635, 0.7435], ["O", 0.1785, 0.8273, 0.6485], ["Ta", 0.4276, 0.1247, 0.8723], ["Ta", 0.5086, 0.3461, 0.679], ["O", 0.363, 0.8583, 0.7006], ["O", 0.6293, 0.3042, 0.6534], ["O", 0.4947, 0.5076, 0.9618], ["O", 0.0584, 0.0501, 0.9588], ["O", 0.4995, 0.8075, 0.8076], ["Hf", 0.834, 0.2607, 0.7936], ["O", 0.7277, 0.5465, 0.7608], ["O", 0.0416, 0.6738, 0.7279], ["O", 0.6874, 0.3335, 0.9622]]}, "structure_after_r2scan": {"lattice_angstrom": [[9.567, 5.524, 0.0], [-9.567, 5.524, 0.0], [0.0, 0.0, 45.834]], "sites_fractional": [["Ga", 0.0058, 0.5018, 0.6114], ["Ga", 0.1651, 0.8293, 0.6095], ["Ga", 0.9996, 0.9984, 0.6108], ["Ga", 0.1663, 0.3345, 0.6138], ["Ga", 0.3384, 0.6716, 0.6147], ["Ga", 0.3328, 0.1673, 0.6111], ["Ga", 0.4996, 0.4995, 0.613], ["Ga", 0.6689, 0.8362, 0.6118], ["Ga", 0.5066, 0.0013, 0.6106], ["Ga", 0.6649, 0.3326, 0.6122], ["Ga", 0.8348, 0.6684, 0.6133], ["Ga", 0.8393, 0.1719, 0.612], ["N", 0.1719, 0.666, 0.5974], ["N", 0.3373, 0.0018, 0.598], ["N", 0.1671, 0.1687, 0.5984], ["N", 0.3334, 0.501, 0.5999], ["N", 0.5033, 0.8349, 0.5976], ["N", 0.5002, 0.3336, 0.5979], ["N", 0.6661, 0.6663, 0.5989], ["N", 0.835, 0.0034, 0.5979], ["N", 0.6709, 0.17, 0.598], ["N", 0.8348, 0.5001, 0.5998], ["N", 0.9994, 0.8322, 0.5972], ["N", 0.0041, 0.335, 0.5975], ["Ga", 0.1681, 0.6662, 0.5554], ["Ga", 0.3343, 0.0006, 0.5554], ["Ga", 0.1666, 0.1676, 0.5557], ["Ga", 0.333, 0.5003, 0.5567], ["Ga", 0.5, 0.8329, 0.5555], ["Ga", 0.5002, 0.3337, 0.5555], ["Ga", 0.6664, 0.6665, 0.5561], ["Ga", 0.8332, 0.0006, 0.5555], ["Ga", 0.6675, 0.1673, 0.5555], ["Ga", 0.8337, 0.5003, 0.5562], ["Ga", 0.9994, 0.8329, 0.5551], ["Ga", 0.0009, 0.3334, 0.5555], ["N", 0.0, 0.5, 0.5415], ["N", 0.1667, 0.8333, 0.5415], ["N", 0.0, 0.0, 0.5415], ["N", 0.1667, 0.3333, 0.5415], ["N", 0.3333, 0.6667, 0.5415], ["N", 0.3333, 0.1667, 0.5415], ["N", 0.5, 0.5, 0.5415], ["N", 0.6667, 0.8333, 0.5415], ["N", 0.5, 0.0, 0.5415], ["N", 0.6667, 0.3333, 0.5415], ["N", 0.8333, 0.6667, 0.5415], ["N", 0.8333, 0.1667, 0.5415], ["Ga", 0.0, 0.5, 0.4988], ["Ga", 0.1667, 0.8333, 0.4988], ["Ga", 0.0, 0.0, 0.4988], ["Ga", 0.1667, 0.3333, 0.4988], ["Ga", 0.3333, 0.6667, 0.4988], ["Ga", 0.3333, 0.1667, 0.4988], ["Ga", 0.5, 0.5, 0.4988], ["Ga", 0.6667, 0.8333, 0.4988], ["Ga", 0.5, 0.0, 0.4988], ["Ga", 0.6667, 0.3333, 0.4988], ["Ga", 0.8333, 0.6667, 0.4988], ["Ga", 0.8333, 0.1667, 0.4988], ["N", 0.1667, 0.6667, 0.4849], ["N", 0.3333, 1.0, 0.4849], ["N", 0.1667, 0.1667, 0.4849], ["N", 0.3333, 0.5, 0.4849], ["N", 0.5, 0.8333, 0.4849], ["N", 0.5, 0.3333, 0.4849], ["N", 0.6667, 0.6667, 0.4849], ["N", 0.8333, 1.0, 0.4849], ["N", 0.6667, 0.1667, 0.4849], ["N", 0.8333, 0.5, 0.4849], ["N", 0.0, 0.8333, 0.4849], ["N", 1.0, 0.3333, 0.4849], ["Ga", 0.1667, 0.6667, 0.4422], ["Ga", 0.3333, 1.0, 0.4422], ["Ga", 0.1667, 0.1667, 0.4422], ["Ga", 0.3333, 0.5, 0.4422], ["Ga", 0.5, 0.8333, 0.4422], ["Ga", 0.5, 0.3333, 0.4422], ["Ga", 0.6667, 0.6667, 0.4422], ["Ga", 0.8333, 1.0, 0.4422], ["Ga", 0.6667, 0.1667, 0.4422], ["Ga", 0.8333, 0.5, 0.4422], ["Ga", 0.0, 0.8333, 0.4422], ["Ga", 1.0, 0.3333, 0.4422], ["N", 0.0, 0.5, 0.4282], ["N", 0.1667, 0.8333, 0.4282], ["N", 0.0, 0.0, 0.4282], ["N", 0.1667, 0.3333, 0.4282], ["N", 0.3333, 0.6667, 0.4282], ["N", 0.3333, 0.1667, 0.4282], ["N", 0.5, 0.5, 0.4282], ["N", 0.6667, 0.8333, 0.4282], ["N", 0.5, 0.0, 0.4282], ["N", 0.6667, 0.3333, 0.4282], ["N", 0.8333, 0.6667, 0.4282], ["N", 0.8333, 0.1667, 0.4282], ["Ga", 0.0, 0.5, 0.3855], ["Ga", 0.1667, 0.8333, 0.3855], ["Ga", 0.0, 0.0, 0.3855], ["Ga", 0.1667, 0.3333, 0.3855], ["Ga", 0.3333, 0.6667, 0.3855], ["Ga", 0.3333, 0.1667, 0.3855], ["Ga", 0.5, 0.5, 0.3855], ["Ga", 0.6667, 0.8333, 0.3855], ["Ga", 0.5, 0.0, 0.3855], ["Ga", 0.6667, 0.3333, 0.3855], ["Ga", 0.8333, 0.6667, 0.3855], ["Ga", 0.8333, 0.1667, 0.3855], ["N", 0.1667, 0.6667, 0.3715], ["N", 0.3333, 1.0, 0.3715], ["N", 0.1667, 0.1667, 0.3715], ["N", 0.3333, 0.5, 0.3715], ["N", 0.5, 0.8333, 0.3715], ["N", 0.5, 0.3333, 0.3715], ["N", 0.6667, 0.6667, 0.3715], ["N", 0.8333, 1.0, 0.3715], ["N", 0.6667, 0.1667, 0.3715], ["N", 0.8333, 0.5, 0.3715], ["N", 0.0, 0.8333, 0.3715], ["N", 1.0, 0.3333, 0.3715], ["H", 0.3333, 1.0, 0.3493], ["H", 0.1667, 0.1667, 0.3493], ["H", 0.3333, 0.5, 0.3493], ["H", 0.5, 0.8333, 0.3493], ["H", 0.6667, 0.6667, 0.3493], ["H", 0.6667, 0.1667, 0.3493], ["H", 0.8333, 0.5, 0.3493], ["H", 0.0, 0.8333, 0.3493], ["H", 1.0, 0.3333, 0.3493], ["Ga", 0.9935, 0.4982, 0.9993], ["Ga", 0.1582, 0.8279, 0.0006], ["Ga", 0.0027, 0.0023, 0.9982], ["Ga", 0.1675, 0.3351, 0.9987], ["Ga", 0.3284, 0.6628, 0.9994], ["Ga", 0.3335, 0.1642, 0.0022], ["Ga", 0.4968, 0.498, 0.0008], ["Ga", 0.6613, 0.8315, 0.9988], ["Ga", 0.5011, 0.9998, 0.0035], ["Ga", 0.6661, 0.3328, 0.0012], ["Ga", 0.8305, 0.667, 0.0007], ["Ga", 0.8284, 0.1648, 0.998], ["N", 0.1605, 0.663, 0.0137], ["N", 0.3288, 0.994, 0.0146], ["N", 0.168, 0.1701, 0.0141], ["N", 0.3302, 0.4975, 0.0147], ["N", 0.4967, 0.8298, 0.0144], ["N", 0.4999, 0.3326, 0.0143], ["N", 0.6641, 0.6679, 0.0137], ["N", 0.8312, 0.9987, 0.0117], ["N", 0.6676, 0.1672, 0.0152], ["N", 0.8319, 0.5005, 0.0146], ["N", 0.9981, 0.8358, 0.0142], ["N", 0.9971, 0.3313, 0.012], ["Ga", 0.1659, 0.666, 0.0563], ["Ga", 0.3322, 0.9987, 0.0571], ["Ga", 0.1665, 0.1676, 0.0564], ["Ga", 0.3325, 0.4993, 0.0566], ["Ga", 0.4996, 0.8319, 0.0567], ["Ga", 0.5004, 0.3337, 0.0569], ["Ga", 0.6665, 0.6673, 0.0564], ["Ga", 0.8331, 0.9998, 0.0554], ["Ga", 0.6678, 0.1673, 0.0572], ["Ga", 0.8338, 0.5004, 0.0568], ["Ga", 0.9999, 0.8342, 0.0565], ["Ga", 0.9998, 0.333, 0.0557], ["N", 0.0, 0.5, 0.0706], ["N", 0.1667, 0.8333, 0.0706], ["N", 0.0, 0.0, 0.0706], ["N", 0.1667, 0.3333, 0.0706], ["N", 0.3333, 0.6667, 0.0706], ["N", 0.3333, 0.1667, 0.0706], ["N", 0.5, 0.5, 0.0706], ["N", 0.6667, 0.8333, 0.0706], ["N", 0.5, 0.0, 0.0706], ["N", 0.6667, 0.3333, 0.0706], ["N", 0.8333, 0.6667, 0.0706], ["N", 0.8333, 0.1667, 0.0706], ["Ga", 0.0, 0.5, 0.1133], ["Ga", 0.1667, 0.8333, 0.1133], ["Ga", 0.0, 0.0, 0.1133], ["Ga", 0.1667, 0.3333, 0.1133], ["Ga", 0.3333, 0.6667, 0.1133], ["Ga", 0.3333, 0.1667, 0.1133], ["Ga", 0.5, 0.5, 0.1133], ["Ga", 0.6667, 0.8333, 0.1133], ["Ga", 0.5, 0.0, 0.1133], ["Ga", 0.6667, 0.3333, 0.1133], ["Ga", 0.8333, 0.6667, 0.1133], ["Ga", 0.8333, 0.1667, 0.1133], ["N", 0.1667, 0.6667, 0.1273], ["N", 0.3333, 1.0, 0.1273], ["N", 0.1667, 0.1667, 0.1273], ["N", 0.3333, 0.5, 0.1273], ["N", 0.5, 0.8333, 0.1273], ["N", 0.5, 0.3333, 0.1273], ["N", 0.6667, 0.6667, 0.1273], ["N", 0.8333, 1.0, 0.1273], ["N", 0.6667, 0.1667, 0.1273], ["N", 0.8333, 0.5, 0.1273], ["N", 0.0, 0.8333, 0.1273], ["N", 1.0, 0.3333, 0.1273], ["Ga", 0.1667, 0.6667, 0.17], ["Ga", 0.3333, 1.0, 0.17], ["Ga", 0.1667, 0.1667, 0.17], ["Ga", 0.3333, 0.5, 0.17], ["Ga", 0.5, 0.8333, 0.17], ["Ga", 0.5, 0.3333, 0.17], ["Ga", 0.6667, 0.6667, 0.17], ["Ga", 0.8333, 1.0, 0.17], ["Ga", 0.6667, 0.1667, 0.17], ["Ga", 0.8333, 0.5, 0.17], ["Ga", 0.0, 0.8333, 0.17], ["Ga", 1.0, 0.3333, 0.17], ["N", 0.0, 0.5, 0.184], ["N", 0.1667, 0.8333, 0.184], ["N", 0.0, 0.0, 0.184], ["N", 0.1667, 0.3333, 0.184], ["N", 0.3333, 0.6667, 0.184], ["N", 0.3333, 0.1667, 0.184], ["N", 0.5, 0.5, 0.184], ["N", 0.6667, 0.8333, 0.184], ["N", 0.5, 0.0, 0.184], ["N", 0.6667, 0.3333, 0.184], ["N", 0.8333, 0.6667, 0.184], ["N", 0.8333, 0.1667, 0.184], ["Ga", 0.0, 0.5, 0.2267], ["Ga", 0.1667, 0.8333, 0.2267], ["Ga", 0.0, 0.0, 0.2267], ["Ga", 0.1667, 0.3333, 0.2267], ["Ga", 0.3333, 0.6667, 0.2267], ["Ga", 0.3333, 0.1667, 0.2267], ["Ga", 0.5, 0.5, 0.2267], ["Ga", 0.6667, 0.8333, 0.2267], ["Ga", 0.5, 0.0, 0.2267], ["Ga", 0.6667, 0.3333, 0.2267], ["Ga", 0.8333, 0.6667, 0.2267], ["Ga", 0.8333, 0.1667, 0.2267], ["N", 0.1667, 0.6667, 0.2406], ["N", 0.3333, 1.0, 0.2406], ["N", 0.1667, 0.1667, 0.2406], ["N", 0.3333, 0.5, 0.2406], ["N", 0.5, 0.8333, 0.2406], ["N", 0.5, 0.3333, 0.2406], ["N", 0.6667, 0.6667, 0.2406], ["N", 0.8333, 1.0, 0.2406], ["N", 0.6667, 0.1667, 0.2406], ["N", 0.8333, 0.5, 0.2406], ["N", 0.0, 0.8333, 0.2406], ["N", 1.0, 0.3333, 0.2406], ["H", 0.3333, 1.0, 0.2629], ["H", 0.1667, 0.1667, 0.2629], ["H", 0.3333, 0.5, 0.2629], ["H", 0.5, 0.8333, 0.2629], ["H", 0.6667, 0.6667, 0.2629], ["H", 0.6667, 0.1667, 0.2629], ["H", 0.8333, 0.5, 0.2629], ["H", 0.0, 0.8333, 0.2629], ["H", 1.0, 0.3333, 0.2629], ["O", 0.6856, 0.8566, 0.652], ["Hf", 0.334, 0.9718, 0.9418], ["O", 0.2714, 0.1154, 0.8504], ["O", 0.9584, 0.974, 0.7037], ["O", 0.1289, 0.325, 0.8623], ["Ta", 0.5908, 0.8708, 0.7689], ["O", 0.1919, 0.9895, 0.6976], ["O", 0.3353, 0.1418, 0.962], ["O", 0.3861, 0.703, 0.6531], ["Ta", 0.1021, 0.9698, 0.88], ["O", 0.9537, 0.9781, 0.8587], ["O", 0.8498, 0.7227, 0.7184], ["Ta", 0.2374, 0.7131, 0.735], ["O", 0.0394, 0.2358, 0.7039], ["Hf", 0.3054, 0.2691, 0.7449], ["N", 0.2925, 0.0621, 0.9069], ["N", 0.9618, 0.8202, 0.9025], ["Hf", 0.5302, 0.6175, 0.8168], ["Hf", 0.9687, 0.6828, 0.9311], ["O", 0.4218, 0.4725, 0.746], ["O", 0.6162, 0.7028, 0.7763], ["O", 0.3245, 0.2713, 0.7017], ["Hf", 0.7843, 0.8119, 0.8804], ["O", 0.6179, 0.7249, 0.7002], ["Hf", 0.3253, 0.974, 0.669], ["O", 0.2575, 0.6551, 0.8464], ["O", 0.042, 0.5005, 0.6505], ["Hf", 0.284, 0.7562, 0.8828], ["O", 0.7609, 0.9287, 0.7491], ["O", 0.6558, 0.2616, 0.8091], ["O", 0.4339, 0.889, 0.9137], ["O", 0.3494, 0.3457, 0.9068], ["Hf", 0.0631, 0.8869, 0.7301], ["O", 0.7646, 0.6363, 0.8599], ["Hf", 0.6987, 0.1835, 0.6783], ["N", 0.4489, 0.2156, 0.7585], ["O", 0.5585, 0.0263, 0.754], ["Ta", 0.3107, 0.4332, 0.8776], ["O", 0.9581, 0.3177, 0.9101], ["O", 0.5649, 0.4597, 0.8051], ["N", 0.322, 0.5792, 0.902], ["Hf", 0.1877, 0.5481, 0.8106], ["O", 0.5498, 0.2906, 0.873], ["Hf", 0.628, 0.9652, 0.8367], ["O", 0.3302, 0.4945, 0.8096], ["Ta", 0.6163, 0.3576, 0.7812], ["O", 0.1949, 0.629, 0.7714], ["Ta", 0.0489, 0.4004, 0.6817], ["O", 0.786, 0.3615, 0.7611], ["Hf", 0.5259, 0.8277, 0.6813], ["O", 0.7988, 0.1586, 0.9573], ["O", 0.7631, 0.9781, 0.8997], ["N", 0.6391, 0.459, 0.7064], ["Ta", 0.4261, 0.0497, 0.7365], ["O", 0.9923, 0.4097, 0.8151], ["O", 0.0823, 0.1219, 0.9018], ["Hf", 0.6454, 0.9999, 0.9322], ["O", 0.5069, 0.0107, 0.9633], ["O", 0.9919, 0.9933, 0.6508], ["Hf", 0.6157, 0.6137, 0.736], ["O", 0.4967, 0.1525, 0.6984], ["O", 0.1549, 0.8226, 0.9587], ["O", 0.8493, 0.6746, 0.9618], ["O", 0.8096, 0.139, 0.8474], ["O", 0.1695, 0.3358, 0.9566], ["Hf", 0.6417, 0.4934, 0.8853], ["Hf", 0.9459, 0.1728, 0.8796], ["O", 0.3173, 0.1516, 0.6523], ["O", 0.6734, 0.0197, 0.6985], ["O", 0.1447, 0.3144, 0.655], ["O", 0.6622, 0.1736, 0.9118], ["O", 0.1726, 0.545, 0.7064], ["O", 0.6268, 0.8302, 0.9572], ["O", 0.9519, 0.2367, 0.7657], ["Hf", 0.1568, 0.5047, 0.9344], ["O", 0.8328, 0.6855, 0.6527], ["Hf", 0.8328, 0.5132, 0.7265], ["O", 0.1245, 0.6524, 0.9107], ["Hf", 0.1275, 0.1362, 0.6789], ["N", 0.1123, 0.0834, 0.7503], ["O", 0.5186, 0.0076, 0.6521], ["Hf", 0.4844, 0.6424, 0.938], ["N", 0.3128, 0.6373, 0.9593], ["O", 0.6474, 0.7994, 0.8473], ["O", 0.7057, 0.0356, 0.7967], ["O", 0.4932, 0.4636, 0.6527], ["Hf", 0.9424, 0.0989, 0.7384], ["Hf", 0.8136, 0.8127, 0.6778], ["O", 0.8031, 0.4879, 0.9113], ["O", 0.8471, 0.2093, 0.6516], ["Hf", 0.2002, 0.1827, 0.938], ["Ta", 0.7992, 0.3272, 0.9321], ["O", 0.1932, 0.8632, 0.8685], ["O", 0.6323, 0.6528, 0.9068], ["N", 0.2502, 0.8936, 0.7484], ["O", 0.4833, 0.5073, 0.8577], ["O", 0.8665, 0.3657, 0.6996], ["O", 0.9811, 0.4878, 0.9571], ["O", 0.4736, 0.9811, 0.8567], ["O", 0.44, 0.7583, 0.7415], ["O", 0.1784, 0.8267, 0.6486], ["Ta", 0.4066, 0.1067, 0.8711], ["Ta", 0.5078, 0.344, 0.6788], ["O", 0.3662, 0.8681, 0.7015], ["O", 0.6296, 0.3042, 0.6529], ["O", 0.4934, 0.5051, 0.9611], ["O", 0.0448, 0.0375, 0.9599], ["O", 0.4937, 0.7997, 0.8061], ["Hf", 0.8344, 0.2579, 0.7949], ["O", 0.7275, 0.5428, 0.7601], ["O", 0.0406, 0.6706, 0.7277], ["O", 0.69, 0.3338, 0.9619]]}, "definitions": "The barrier for holes is the channel's valence edge less the insulator's, and that for electrons is the insulator's conduction edge less the channel's. By our own rule, the glass's valence edge passes over one filled level for every 20 anions, which in oxides usually puts it 0.2 to 0.7 eV under the highest, and with nitrogen can put it further. Its conduction edge passes over up to as many empty levels that are spread over fewer than ten atoms.", "run_times": ["r²SCAN and HSE06 on the channel's crystal (4 atoms): 11 s on 16 vCPUs (Intel Xeon).", "melt, quench and vibrations of the glass with PET-MAD, 6 runs (101 atoms): 1,751 to 3,455 s each on 4 vCPUs (AMD EPYC).", "r²SCAN relaxation of the glass in the DFT code, 6 runs (101 atoms): 184 to 347 s each on 16 vCPUs (Intel Xeon).", "levels of the glass in the DFT code, once with HSE06 and twice with dielectric-dependent PBE0, 6 runs (101 atoms): 477 to 1,176 s each on 16 vCPUs (Intel Xeon).", "melt and quench of the insulator on the channel with PET-MAD, 10 runs (280 atoms): 1,127 to 1,305 s each on 16 vCPUs (AMD EPYC).", "r²SCAN relaxation of the stack in the DFT code, 10 runs (370 atoms): 447 to 1,596 s each on 16 vCPUs (Intel Xeon)."]}